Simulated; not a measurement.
{"material": "amorphous Y₀.₈Ga₀.₂O₁.₅ on monolayer MoS₂", "family": "amorphous insulators on monolayer channels", "design": {"channel": "MoS2", "host": "Y", "guest": "Ga", "share": 0.2, "nitrogen": 0}, "what": "one periodic stack of amorphous Y₀.₈Ga₀.₂O₁.₅ and monolayer MoS₂, with two interfaces", "formula": "Ga9Mo12Y37H8O73S24", "method": "A stack is periodic, with one perfect trigonal prismatic sheet of 12 formula units between the two faces of a film of the insulator. The film was melted and quenched alone by the learned potential PET-MAD, with every mass set to 25 u, and four hydrogens on each face, which extra anions balance (two H₂O in an oxide). Restraints kept it within 21 Å, the anions apart, and each hydrogen on an anion near its face. That potential, with D3's dispersion, laid the sheet on the film and set the stack's height. Then r²SCAN+rVV10 relaxed its atoms for up to about eight steps at Γ, and r²SCAN at one other k-point lined up the sheet and the film's middle by the potentials at their atoms. The insulator's edges are medians over 6 cells of the glass alone, which PET-MAD quenched and r²SCAN relaxed. They are from PBE0 with 1/ε∞ of exact exchange, in one snapshot of PET-MAD's zero-point and 300 K vibrations. The sheet is cut from the 2H crystal, as r²SCAN+rVV10 relaxes that. Its edges are the free sheet's in HSE06, each moved as spin–orbit coupling moves r²SCAN's. The code is our DFT code, but for the crystal, the spin–orbit shifts and the glass's ε∞, which are VASP's.", "check_against_measurements": {"summary": "This method failed its check, against 20 barriers for holes by photoemission on MoS₂ and WS₂ of one or more layers. A change of insulator was 1.31 eV off (root mean square), where 0.5 was allowed and predicting no change gives 1.28. The values were 1.0 eV off, and the worst, one each of TiO₂ and ZnO, 2.5 eV. Three changes of channel on silica were 0.95 eV off, against 0.57. Six conduction edges by internal photoemission were from 0.4 eV too low to 1.4 eV too high. These figures are from before hydrogen was tethered to the anions in the melt. The channel's gap, which the barrier for electrons subtracts, is unchecked, as are the density, the permittivity and the bonds.", "properties": {}}, "caveats": ["The barriers rest on the dipoles of the film's faces, which the potential and the assumed amount of hydrogen set, and the standard errors leave that out. The potential feels no long-range field, and nothing keeps a film unpolarised. So a stack's barriers are for the film's middle, between faces whose own can differ by 2 eV. An insulator that is grown on a sheet may meet it quite differently, and its screening of the sheet's gap isn't included.", "A stack has a gap if r²SCAN gives it over 0.3 eV at its one k-point. The others are averaged in, and the mean is unsound if they are the majority.", "By our own rule, a cell is partly crystallised if its cations' strongest Bragg peak is over half a perfect crystal's. Glassy ones have 0.15 to 0.4 of it, and some lie between.", "The hybrid's gaps of these glasses can miss those of real films by about 2 eV either way. Silica's is 9.9 eV against a measured 8.9 (Afanas'ev and Stesmans, 2000).", "The quick quench leaves defects in some films, such as molecules of water, or silicon with under four anions."], "this_stack": {"electron_barrier_ev": 2.937, "hole_barrier_ev": 0.509, "r2scan_gap_at_one_k_point_ev": 1.575}, "mean_of_all_stacks": {"electron_barrier_ev": 3.084, "hole_barrier_ev": 0.362, "percent_with_a_gap": 100.0}, "partly_crystallised": false, "strongest_bragg_peak_of_the_cations": 0.463, "closest_pair_across_without_hydrogen": {"atoms": "S–O", "angstrom": 2.44}, "hydrogens_on_no_anion": 0, "oxygens_with_two_or_more_hydrogens": 0, "quench_ps": 14.4, "structure_from_learned_potential": {"lattice_angstrom": [[11.0, 0.0, 0.0], [-5.5, 9.526, 0.0], [0.0, 0.0, 25.214]], "sites_fractional": [["Mo", 0.1839, 0.6852, 0.0552], ["S", 0.8522, 0.352, 0.9928], ["S", 0.8507, 0.3511, 0.1145], ["Mo", 0.3508, 0.0178, 0.0529], ["S", 0.0172, 0.6829, 0.9924], ["S", 0.016, 0.6844, 0.1163], ["Mo", 0.1828, 0.185, 0.0542], ["S", 0.8496, 0.8497, 0.9922], ["S", 0.8501, 0.8507, 0.1159], ["Mo", 0.3526, 0.5185, 0.0558], ["S", 0.0169, 0.1861, 0.9932], ["S", 0.016, 0.1829, 0.116], ["Mo", 0.5178, 0.8493, 0.054], ["S", 0.189, 0.521, 0.995], ["S", 0.1849, 0.5191, 0.1171], ["Mo", 0.5159, 0.3499, 0.0535], ["S", 0.1821, 0.0173, 0.9926], ["S", 0.1838, 0.0172, 0.1149], ["Mo", 0.6837, 0.6837, 0.0544], ["S", 0.3491, 0.3525, 0.9932], ["S", 0.3505, 0.3495, 0.1163], ["Mo", 0.8507, 0.0166, 0.0538], ["S", 0.5174, 0.6816, 0.9932], ["S", 0.5188, 0.685, 0.1167], ["Mo", 0.6825, 0.1836, 0.053], ["S", 0.3503, 0.8491, 0.9922], ["S", 0.3528, 0.854, 0.1159], ["Mo", 0.8512, 0.5187, 0.054], ["S", 0.516, 0.1842, 0.9908], ["S", 0.5156, 0.1835, 0.1141], ["Mo", 0.015, 0.8487, 0.0539], ["S", 0.6842, 0.5176, 0.9922], ["S", 0.683, 0.5159, 0.1156], ["Mo", 0.0196, 0.3521, 0.0549], ["S", 0.6845, 0.017, 0.992], ["S", 0.6838, 0.0185, 0.1146], ["Y", 0.3711, 0.7662, 0.41], ["Y", 0.8624, 0.3295, 0.2349], ["O", 0.3982, 0.0924, 0.8322], ["O", 0.977, 0.5811, 0.63], ["O", 0.796, 0.3726, 0.7462], ["Ga", 0.0659, 0.0914, 0.6796], ["O", 0.8932, 0.9308, 0.3936], ["O", 0.0397, 0.5331, 0.2704], ["Y", 0.1872, 0.7113, 0.5533], ["Y", 0.0244, 0.4402, 0.4382], ["Y", 0.3923, 0.4006, 0.3974], ["O", 0.1732, 0.5909, 0.3658], ["Y", 0.1694, 0.4419, 0.3028], ["Y", 0.6858, 0.5335, 0.7284], ["O", 0.5677, 0.8957, 0.462], ["O", 0.1198, 0.4686, 0.5643], ["Y", 0.6051, 0.6936, 0.8297], ["O", 0.755, 0.1498, 0.2873], ["O", 0.1788, 0.0051, 0.6746], ["Y", 0.2651, 0.3878, 0.7764], ["O", 0.1468, 0.067, 0.4918], ["O", 0.0668, 0.1456, 0.611], ["Y", 0.1713, 0.0413, 0.5728], ["Y", 0.6536, 0.3991, 0.4763], ["O", 0.546, 0.8397, 0.8807], ["Y", 0.6778, 0.768, 0.4328], ["O", 0.1018, 0.968, 0.7945], ["O", 0.1889, 0.3722, 0.4421], ["O", 0.7001, 0.5538, 0.8245], ["O", 0.3957, 0.199, 0.5995], ["Ga", 0.0417, 0.6268, 0.331], ["O", 0.2658, 0.1604, 0.3876], ["Y", 0.5649, 0.0298, 0.8377], ["O", 0.5616, 0.4379, 0.6596], ["Ga", 0.5021, 0.3942, 0.59], ["O", 0.8228, 0.8387, 0.8368], ["Y", 0.0201, 0.7809, 0.6648], ["O", 0.6743, 0.4807, 0.5563], ["O", 0.9542, 0.3224, 0.6641], ["O", 0.303, 0.9435, 0.5424], ["O", 0.7932, 0.7559, 0.6497], ["O", 0.3221, 0.9345, 0.4029], ["Y", 0.5083, 0.0753, 0.5847], ["O", 0.0476, 0.2821, 0.7972], ["O", 0.3856, 0.5006, 0.316], ["O", 0.3641, 0.4378, 0.5819], ["O", 0.2153, 0.2568, 0.7037], ["O", 0.6165, 0.7056, 0.7422], ["Y", 0.345, 0.0896, 0.4642], ["O", 0.2014, 0.6394, 0.4744], ["Ga", 0.7262, 0.8475, 0.6918], ["O", 0.2093, 0.7643, 0.7011], ["O", 0.138, 0.8092, 0.8715], ["O", 0.671, 0.1676, 0.392], ["Ga", 0.0344, 0.1391, 0.2734], ["O", 0.6703, 0.0302, 0.5572], ["Y", 0.9318, 0.0476, 0.8027], ["Y", 0.5538, 0.7107, 0.2943], ["Y", 0.0733, 0.1406, 0.4278], ["O", 0.4328, 0.3393, 0.4749], ["O", 0.4814, 0.0966, 0.7174], ["Y", 0.8798, 0.3804, 0.5906], ["Y", 0.3164, 0.5133, 0.5098], ["O", 0.7528, 0.0971, 0.7914], ["O", 0.6016, 0.8465, 0.3595], ["O", 0.0522, 0.8036, 0.3256], ["Y", 0.5437, 0.3265, 0.8392], ["O", 0.0548, 0.46, 0.8887], ["O", 0.9023, 0.5178, 0.3794], ["Y", 0.7954, 0.0695, 0.3572], ["O", 0.729, 0.3955, 0.2909], ["Y", 0.1741, 0.3776, 0.6336], ["O", 0.9135, 0.6746, 0.7359], ["Ga", 0.6179, 0.24, 0.3387], ["O", 0.0474, 0.5753, 0.8007], ["O", 0.2388, 0.5194, 0.7067], ["O", 0.5508, 0.1753, 0.5046], ["O", 0.0242, 0.8108, 0.575], ["O", 0.9024, 0.1846, 0.4347], ["O", 0.6036, 0.9125, 0.6835], ["O", 0.6843, 0.2516, 0.8633], ["O", 0.0451, 0.2861, 0.236], ["O", 0.3886, 0.7856, 0.2778], ["O", 0.3972, 0.729, 0.5597], ["O", 0.0476, 0.2262, 0.3398], ["Y", 0.2018, 0.0331, 0.8723], ["O", 0.8873, 0.9615, 0.2848], ["Y", 0.2232, 0.6678, 0.8528], ["Y", 0.7106, 0.1297, 0.4765], ["O", 0.6417, 0.8636, 0.2276], ["O", 0.384, 0.8466, 0.7938], ["Y", 0.4061, 0.2336, 0.6892], ["O", 0.3353, 0.3062, 0.8639], ["O", 0.4712, 0.1098, 0.2982], ["O", 0.6668, 0.2039, 0.1975], ["O", 0.0424, 0.1008, 0.8833], ["O", 0.4519, 0.6109, 0.435], ["O", 0.8996, 0.9994, 0.7147], ["Y", 0.8901, 0.3415, 0.8231], ["O", 0.3705, 0.5985, 0.8104], ["Y", 0.0261, 0.5225, 0.7136], ["Ga", 0.5713, 0.8484, 0.5342], ["Y", 0.4045, 0.7337, 0.726], ["O", 0.848, 0.3731, 0.4979], ["O", 0.1858, 0.1072, 0.2649], ["Y", 0.7982, 0.7048, 0.568], ["Y", 0.2654, 0.0103, 0.3331], ["O", 0.4709, 0.3644, 0.7633], ["O", 0.69, 0.7789, 0.5217], ["Ga", 0.9051, 0.8425, 0.3319], ["Y", 0.7218, 0.1671, 0.7029], ["Y", 0.5656, 0.0211, 0.2416], ["O", 0.6797, 0.2404, 0.6285], ["Y", 0.9428, 0.7273, 0.8199], ["O", 0.5832, 0.3687, 0.379], ["O", 0.74, 0.6081, 0.4381], ["Ga", 0.7488, 0.5405, 0.37], ["O", 0.7347, 0.6729, 0.3283], ["Y", 0.281, 0.949, 0.7548], ["H", 0.7432, 0.9064, 0.2298], ["H", 0.2468, 0.1601, 0.2361], ["H", 0.6597, 0.3926, 0.2666], ["H", 0.2979, 0.7346, 0.261], ["H", 0.0808, 0.2002, 0.8878], ["H", 0.0467, 0.4231, 0.9238], ["H", 0.588, 0.8584, 0.9155], ["H", 0.3161, 0.3432, 0.8954]]}, "structure_after_r2scan": {"lattice_angstrom": [[11.0, 0.0, 0.0], [-5.5, 9.526, 0.0], [0.0, 0.0, 25.214]], "sites_fractional": [["Mo", 0.2382, 0.7375, 0.0557], ["S", 0.904, 0.4048, 0.9932], ["S", 0.9019, 0.4, 0.1165], ["Mo", 0.4066, 0.0723, 0.0539], ["S", 0.0709, 0.7347, 0.9936], ["S", 0.0711, 0.7377, 0.1174], ["Mo", 0.2382, 0.2379, 0.053], ["S", 0.9049, 0.9016, 0.9914], ["S", 0.9052, 0.9053, 0.1161], ["Mo", 0.4049, 0.5706, 0.0546], ["S", 0.0721, 0.24, 0.9917], ["S", 0.0717, 0.2353, 0.115], ["Mo", 0.5727, 0.9034, 0.054], ["S", 0.2393, 0.5732, 0.9932], ["S", 0.2384, 0.5699, 0.1173], ["Mo", 0.5708, 0.4032, 0.0525], ["S", 0.2379, 0.069, 0.9919], ["S", 0.2386, 0.0718, 0.1155], ["Mo", 0.7392, 0.7372, 0.0544], ["S", 0.4046, 0.406, 0.9914], ["S", 0.4046, 0.4023, 0.1157], ["Mo", 0.9056, 0.0699, 0.0523], ["S", 0.5722, 0.7351, 0.9929], ["S", 0.5721, 0.7366, 0.116], ["Mo", 0.736, 0.2358, 0.0532], ["S", 0.4043, 0.9029, 0.9928], ["S", 0.4081, 0.9069, 0.117], ["Mo", 0.9045, 0.5703, 0.0554], ["S", 0.5706, 0.2367, 0.9905], ["S", 0.5719, 0.2388, 0.1149], ["Mo", 0.0707, 0.9024, 0.0543], ["S", 0.7407, 0.5716, 0.992], ["S", 0.7356, 0.5687, 0.1163], ["Mo", 0.0716, 0.4041, 0.0547], ["S", 0.7374, 0.0692, 0.9907], ["S", 0.7406, 0.0709, 0.1145], ["Y", 0.3502, 0.7468, 0.4124], ["Y", 0.8406, 0.3071, 0.2363], ["O", 0.3835, 0.08, 0.8315], ["O", 0.9654, 0.5704, 0.6292], ["O", 0.7922, 0.3538, 0.7495], ["Ga", 0.0577, 0.0791, 0.6817], ["O", 0.8708, 0.9108, 0.3935], ["O", 0.0151, 0.5125, 0.2705], ["Y", 0.1678, 0.6936, 0.5537], ["Y", 0.0038, 0.42, 0.4374], ["Y", 0.3745, 0.3839, 0.3987], ["O", 0.1552, 0.5773, 0.3649], ["Y", 0.1521, 0.4285, 0.3026], ["Y", 0.6689, 0.5425, 0.7242], ["O", 0.5511, 0.8785, 0.4622], ["O", 0.1014, 0.4526, 0.5649], ["Y", 0.5933, 0.6832, 0.8316], ["O", 0.7272, 0.1324, 0.2895], ["O", 0.1698, 0.9931, 0.6763], ["Y", 0.2548, 0.3777, 0.7764], ["O", 0.1299, 0.052, 0.4919], ["O", 0.0525, 0.1315, 0.6134], ["Y", 0.1537, 0.0276, 0.5729], ["Y", 0.6392, 0.3822, 0.4744], ["O", 0.545, 0.8385, 0.8798], ["Y", 0.657, 0.7493, 0.4339], ["O", 0.0877, 0.9541, 0.7942], ["O", 0.1696, 0.3538, 0.4421], ["O", 0.687, 0.5441, 0.8229], ["O", 0.3801, 0.1845, 0.5989], ["Ga", 0.0192, 0.608, 0.331], ["O", 0.2463, 0.1428, 0.3883], ["Y", 0.5526, 0.0195, 0.8339], ["O", 0.5523, 0.4317, 0.6556], ["Ga", 0.4843, 0.378, 0.5865], ["O", 0.8123, 0.8252, 0.8393], ["Y", 0.0098, 0.7692, 0.666], ["O", 0.6591, 0.4648, 0.5541], ["O", 0.9383, 0.3103, 0.664], ["O", 0.283, 0.9263, 0.5438], ["O", 0.7718, 0.7375, 0.6554], ["O", 0.3053, 0.918, 0.4036], ["Y", 0.4921, 0.0605, 0.5844], ["O", 0.0398, 0.2657, 0.8008], ["O", 0.366, 0.4813, 0.3169], ["O", 0.3451, 0.4208, 0.5821], ["O", 0.2067, 0.2457, 0.7044], ["O", 0.6033, 0.7042, 0.7445], ["Y", 0.3276, 0.0735, 0.4645], ["O", 0.1791, 0.6195, 0.4746], ["Ga", 0.7133, 0.8445, 0.693], ["O", 0.1951, 0.7517, 0.7027], ["O", 0.1248, 0.7975, 0.8722], ["O", 0.6494, 0.1471, 0.393], ["Ga", 0.0194, 0.125, 0.2749], ["O", 0.6519, 0.0113, 0.5578], ["Y", 0.9188, 0.032, 0.8038], ["Y", 0.5339, 0.6885, 0.2939], ["Y", 0.0538, 0.1224, 0.4278], ["O", 0.4175, 0.3215, 0.4756], ["O", 0.4757, 0.0954, 0.7233], ["Y", 0.8627, 0.3677, 0.5904], ["Y", 0.294, 0.4946, 0.5104], ["O", 0.7443, 0.083, 0.7917], ["O", 0.5793, 0.8249, 0.3588], ["O", 0.0319, 0.7854, 0.3264], ["Y", 0.5363, 0.3148, 0.8322], ["O", 0.0612, 0.4483, 0.8902], ["O", 0.8777, 0.4953, 0.3781], ["Y", 0.7741, 0.0501, 0.3583], ["O", 0.7018, 0.3724, 0.2887], ["Y", 0.1559, 0.3625, 0.6345], ["O", 0.8986, 0.6555, 0.7355], ["Ga", 0.5952, 0.2142, 0.338], ["O", 0.0323, 0.561, 0.8028], ["O", 0.2224, 0.5052, 0.7081], ["O", 0.5336, 0.1582, 0.5049], ["O", 0.0004, 0.8006, 0.5779], ["O", 0.8827, 0.1664, 0.4341], ["O", 0.587, 0.9035, 0.6838], ["O", 0.6729, 0.2394, 0.8622], ["O", 0.0231, 0.2678, 0.2363], ["O", 0.3692, 0.7551, 0.2664], ["O", 0.3771, 0.7109, 0.5586], ["O", 0.0287, 0.2141, 0.3403], ["Y", 0.1894, 0.0208, 0.8713], ["O", 0.8727, 0.9481, 0.286], ["Y", 0.2122, 0.657, 0.8517], ["Y", 0.6935, 0.1124, 0.4774], ["O", 0.635, 0.8528, 0.2306], ["O", 0.3684, 0.8337, 0.7941], ["Y", 0.4007, 0.2275, 0.688], ["O", 0.3307, 0.295, 0.8627], ["O", 0.4468, 0.0839, 0.2973], ["O", 0.6528, 0.1688, 0.1929], ["O", 0.0324, 0.0908, 0.8857], ["O", 0.4305, 0.5934, 0.4363], ["O", 0.8886, 0.9897, 0.7155], ["Y", 0.8825, 0.3262, 0.825], ["O", 0.3596, 0.589, 0.811], ["Y", 0.008, 0.5079, 0.7146], ["Ga", 0.553, 0.8302, 0.5345], ["Y", 0.3876, 0.7206, 0.7264], ["O", 0.831, 0.3557, 0.4973], ["O", 0.1705, 0.0932, 0.2661], ["Y", 0.7745, 0.6858, 0.5732], ["Y", 0.2437, 0.9907, 0.3348], ["O", 0.4618, 0.3646, 0.7593], ["O", 0.671, 0.7585, 0.5232], ["Ga", 0.8833, 0.8225, 0.332], ["Y", 0.7122, 0.1571, 0.7033], ["Y", 0.5421, 0.9935, 0.2425], ["O", 0.6622, 0.2257, 0.629], ["Y", 0.9284, 0.7109, 0.8196], ["O", 0.5585, 0.3431, 0.3766], ["O", 0.7085, 0.5834, 0.4325], ["Ga", 0.7225, 0.5154, 0.3656], ["O", 0.7156, 0.6523, 0.3237], ["Y", 0.2695, 0.9409, 0.7549], ["H", 0.7356, 0.897, 0.2379], ["H", 0.2483, 0.1668, 0.2469], ["H", 0.629, 0.3714, 0.267], ["H", 0.2734, 0.7106, 0.2541], ["H", 0.0718, 0.1911, 0.8832], ["H", 0.0757, 0.3993, 0.9188], ["H", 0.606, 0.8713, 0.9103], ["H", 0.3141, 0.3387, 0.8928]]}, "definitions": "The barrier for holes is the channel's valence edge less the insulator's, and that for electrons is the insulator's conduction edge less the channel's. By our own rule, the glass's valence edge passes over one filled level for every 20 anions, which in oxides usually puts it 0.2 to 0.7 eV under the highest, and with nitrogen can put it further. Its conduction edge passes over up to as many empty levels that are spread over fewer than ten atoms.", "run_times": ["r²SCAN and HSE06 on the channel in our DFT code, 2 runs (3 to 12 atoms): 8 to 30 s each on 16 vCPUs (AMD EPYC, Intel Xeon).", "melt, quench and vibrations of the glass with PET-MAD, 6 runs (100 atoms): 1,269 to 1,953 s each on 4 vCPUs (AMD EPYC).", "r²SCAN relaxation of the glass in our DFT code, 6 runs (100 atoms): 99 to 642 s each on 16 vCPUs (AMD EPYC, Intel Xeon).", "levels of the glass in our DFT code, once with HSE06 and twice with dielectric-dependent PBE0, 6 runs (100 atoms): 203 to 307 s each on 16 vCPUs (AMD EPYC).", "melt and quench of the film with PET-MAD, 16 runs (127 atoms): 789 to 1,970 s each on 4 vCPUs (AMD EPYC, Intel Xeon).", "relaxation of the sheet on the film with PET-MAD and D3, 16 runs (163 atoms): 282 to 699 s each on 4 vCPUs (AMD EPYC, Intel Xeon).", "r²SCAN+rVV10 relaxation of the stack in our DFT code, 16 runs (163 atoms): 71 to 140 s each on 16 vCPUs (AMD EPYC)."]}